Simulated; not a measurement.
{"material": "amorphous Si₈₈H₁₂ at 2.167 g/cm³", "nominal_atomic_percent": {"H": 12.0, "Si": 88.0}, "how_its_cells_were_made": "Learned potentials (NEPs) cooled 6 melts of about 109 atoms (starting temperature 2000 to 2300 K) at 19 to 320 K/ps, at the stated density. Of several coolings of each, the amorphous one of lowest energy was annealed by the learned potential PET-MAD. The amorphous ones were 5 from NEP89 and 1 from the NEP fitted to PBEsol. VASP, in r²SCAN+rVV10 without spin, then relaxed each glass's atoms at 0 K. Springs hindered gas molecules from forming while it was hot. The density is an input. So fast a quench leaves far more dangling bonds than a real film has, and the composition may really crystallise or unmix.", "cell": "Number 5 of 6. One cell's values scatter about the glass's.", "atoms_in_the_cell": {"H": 14, "Si": 98}, "structure": {"method": "A learned potential's quench, last relaxed in r²SCAN+rVV10 by our DFT code.", "cubic_cell_side_angstrom": 12.846, "positions_angstrom": {"H": [[1.84, 2.52, 7.61], [9.74, 10.18, 9.6], [10.8, 11.59, 7.99], [9.99, 0.27, 9.25], [12.01, 12.24, 11.75], [1.11, 1.76, 1.84], [6.29, 8.99, 7.75], [9.72, 1.99, 10.91], [8.89, 12.6, 11.42], [2.06, 0.22, 8.15], [0.01, 10.09, 10.2], [0.06, 0.32, 7.98], [11.05, 10.08, 11.43], [1.57, 11.01, 11.39]], "Si": [[9.27, 3.21, 8.41], [1.04, 5.25, 2.43], [6.22, 0.89, 8.02], [7.62, 4.8, 1.21], [9.99, 1.05, 7.98], [0.64, 9.2, 9.2], [9.34, 3.46, 2.01], [7.07, 5.15, 8.65], [2.47, 5.23, 8.82], [7.5, 8.09, 12.25], [7.08, 0.9, 2.91], [1.28, 3.59, 11.34], [0.6, 10.33, 7.14], [1.59, 11.39, 3.36], [5.56, 9.85, 6.76], [12.1, 0.72, 12.43], [5.71, 6.8, 9.44], [8.07, 0.27, 6.66], [4.91, 1.39, 2.28], [10.77, 11.92, 4.74], [12.26, 1.6, 7.58], [10.96, 0.55, 1.61], [4.45, 0.9, 11.25], [2.65, 4.83, 5.67], [0.6, 4.25, 4.68], [4.52, 12.66, 0.57], [5.82, 10.58, 10.88], [9.7, 2.88, 4.31], [5.99, 3.88, 12.64], [10.84, 11.09, 1.54], [0.48, 8.56, 0.21], [10.27, 7.16, 10.02], [3.37, 4.93, 2.23], [7.34, 10.96, 5.76], [12.2, 10.69, 3.37], [11.3, 1.2, 3.93], [2.96, 9.04, 9.39], [3.05, 3.4, 7.49], [10.85, 3.93, 0.25], [3.89, 10.82, 8.07], [6.54, 2.05, 11.3], [6.2, 3.56, 5.44], [8.79, 1.29, 1.4], [4.16, 3.93, 4.2], [5.17, 7.45, 12.59], [4.82, 2.09, 6.6], [11.09, 2.47, 11.29], [9.75, 4.28, 6.24], [1.99, 0.27, 4.97], [2.08, 10.19, 12.53], [2.04, 9.13, 3.65], [11.93, 7.56, 5.81], [3.69, 7.12, 8.33], [0.65, 7.66, 2.38], [7.58, 5.23, 6.35], [11.14, 9.4, 12.76], [11.2, 10.87, 6.75], [3.88, 1.56, 4.43], [11.94, 5.28, 6.22], [8.41, 8.82, 5.3], [7.01, 2.82, 9.1], [4.95, 5.57, 11.32], [3.98, 9.24, 11.51], [0.71, 6.65, 11.76], [6.4, 11.4, 0.14], [1.32, 0.92, 0.61], [9.17, 5.31, 12.35], [9.76, 7.52, 12.25], [4.63, 6.86, 1.93], [6.96, 7.0, 5.0], [1.28, 8.52, 5.81], [9.26, 11.03, 3.2], [6.08, 10.07, 2.08], [7.68, 8.41, 1.74], [10.13, 8.79, 6.82], [0.13, 5.2, 8.36], [4.29, 8.84, 3.07], [2.19, 12.04, 7.08], [2.77, 2.12, 12.16], [7.03, 8.77, 10.02], [4.12, 3.15, 0.93], [9.42, 8.74, 3.23], [11.67, 8.38, 3.63], [7.71, 1.86, 4.89], [12.54, 7.07, 9.67], [7.88, 0.35, 12.34], [9.07, 5.13, 9.9], [4.96, 8.19, 5.19], [0.14, 4.76, 0.24], [12.54, 3.18, 9.53], [7.03, 11.55, 3.54], [3.13, 7.11, 6.11], [5.03, 12.29, 9.48], [0.25, 1.91, 5.26], [2.63, 5.44, 11.1], [9.2, 8.92, 9.0], [6.8, 6.45, 2.65], [2.43, 11.84, 1.25]]}}, "density": {"method": "It's an input.", "g_per_cm3": 2.17}, "pressure": {"method": "The static pressure at that density, in r²SCAN+rVV10 by our DFT code.", "known_error": "It was within 1.5 GPa of VASP's in 19 films. It depends on the quench, and isn't a prediction of a deposited film's stress.", "gpa": 1.4}, "thermal_conductivity": {"method": "Calculated by the harmonic theory of Allen and Feldman, in r²SCAN+rVV10 without spin, by our plane-wave PAW DFT code. That relaxed the cell's atoms again at its volume, to 0.003 eV/Å, and found its force constants by perturbation theory, at 500 eV and the k-point (¼, ¼, ¼). They were interpolated to 4×4×4 wavevectors, with the long-ranged forces of the Born charges. A mode's diffusivity sums its couplings to the others by the heat flux, and we gave that sum's delta function a Gaussian's standard deviation of 1.1 meV, which is four spacings of the lower half of the modes. The modes have Bose–Einstein statistics, and the structure is frozen at every temperature. Anharmonicity, the long free paths of sound waves, any electrons' heat and a film's interfaces are left out.", "known_error": "It failed its check, and can read far too low. For 17 films of silicon nitride, silicon and carbon at room temperature, it gave a median 0.7 of the measured value, and 0.4 to 1.0 for eight in ten. It told them apart no better than one constant does. Hydrogenated silicon came out at a third of the measured value, and a bulk diamond-like carbon at under a tenth. Three carbon films read 0.8 to 1.5 at room temperature, and 0.4 to 0.9 at 100 K.", "cautions": ["Some of these results are doubtful; see the notes after them."], "at_300_k_w_per_m_k": 0.665, "along_x_y_and_z_at_300_k_w_per_m_k": [0.701, 0.638, 0.655], "by_temperature_w_per_m_k": {"100 K": 0.407, "150 K": 0.528, "200 K": 0.598, "250 K": 0.639, "300 K": 0.665, "400 K": 0.693, "500 K": 0.708, "600 K": 0.716}, "notes_on_the_results": {"cautions": ["In this cell, halving or doubling the Gaussian changes the value at 300 K by 12%.", "In this cell, halving or doubling the Gaussian changes the value at 100 K by 19%."]}}, "dielectric_response": {"method": "Perturbation theory in r²SCAN+rVV10 by our DFT code, on a shifted 2×2×2 mesh, with the ions' part from the harmonic modes at Γ. One soft mode can dominate that part in a cell.", "known_error": "These weren't checked against measurements, and defect levels in a quenched cell's gap can inflate them. In 16 cells the electronic constant was a median 7% above that of a method in VASP, and the static one 11%.", "electronic_dielectric_constant": 13.7, "static_dielectric_constant": 14.4, "mean_born_charges_e": {"H": -0.64, "Si": 0.09}}, "run_times": ["r²SCAN+rVV10 relaxation, perturbation theory with a field and Allen–Feldman sums in our DFT code (112 atoms): 2,098 s on 16 vCPUs (AMD EPYC)."]}